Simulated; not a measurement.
{"formula": "MnCo4Ga5", "space_group": "P4/mmm", "property": "surface energy and work function", "of": {"face": "(0 0 1)", "termination": "half a plane of Mn, with Ga at 1.65 Å beneath it as cut"}, "method": {"name": "r²SCAN on a slab", "program": "dft", "known_error": "In our r²SCAN tests on four faces of Fe and Ni, work functions were 0.25 to 1.0 eV too low, and Fe's mean surface energy matched measurement; other magnets' are untested."}, "notes": ["The slab was started in the crystal's magnetic order, and no other was tried at the face.", "The surface stress is rough: in our test on one face of a metal, it went from 0.8 to 1.9 N/m with the mesh and the thickness.", "The moments are sizes, for each element's outermost atoms, however deep those lie. Each is within a sphere whose radius is about 0.4 of its atom's shortest bond, so a change in that bond at the face changes the value by that alone.", "The cut leaves half of one plane on each side, and a face that ends in a whole plane can have very different values.", "The cut breaks 48.0 Mn–Ga (2.63 Å) and 12.0 Mn–Mn (2.89 Å) bonds per nm², for the two new faces together.", "The slab is bare and stoichiometric. A learned potential (PET-OMat) chose its cut and starting positions, from which r²SCAN relaxed it. A reconstruction may have been missed, and no other thickness was tried.", "The remaining notes are on the crystal's structure and ground state.", "r²SCAN puts the magnetic metals Cr, Fe and Co too low in energy beside many of their compounds, so one that has been made can seem unstable, most of all where that element is among its competing phases.", "r²SCAN can give a metal moments that are too large, or that the real one lacks, and can choose the wrong order."], "structure": {"cell": {"a": 2.888, "c": 14.476}, "sites": [["Mn", "1a", 0, 0, 0], ["Co", "2g", 0, 0, 0.2092], ["Co", "2g", 0, 0, 0.4034], ["Ga", "1d", 0.5, 0.5, 0.5], ["Ga", "2h", 0.5, 0.5, 0.1142], ["Ga", "2h", 0.5, 0.5, 0.3069]], "relaxed_in": "r²SCAN", "starting_structure": "a calculated one from the Alexandria database", "slab": {"atoms": 40, "thickness_A": 29.0, "surface_cell": {"a": 2.89, "b": 5.78, "gamma": 90.0}}}, "values": {"surface_energy_J_per_m2": 1.48, "work_function_eV": 3.98, "tensile_surface_stress_averaged_over_directions_N_per_m": 1.9, "outer_atoms_move_out_from_slab_middle_A": {"Mn": -0.04}, "moment_within_spheres_of_topmost_atoms_μB": {"Mn": 4.05, "Co": 0.77}, "their_moment_within_spheres_in_the_crystal_μB": {"Mn": 3.18, "Co": 0.85}}, "ground_state": {"method": "r²SCAN", "program": "dft", "energy_above_hull_meV_per_atom": 33, "magnetic_order": "antiferromagnetic"}, "notes_on_the_results": {"notes": ["Another cut of this face gives 1.59 J/m², as the mean of its two sides."]}, "run_times": {"this_property": ["The learned potential PET-OMat, first guess at the structure, which DFT may not use (20 atoms): 11 s on 4 vCPUs (AMD EPYC).", "The learned potential PET-OMat, screening and relaxations of candidate slabs, 3 runs (at most 96 atoms): from 54 s (1 face) to 2.5 min (5 faces) on 16 vCPUs, summing to 5.1 min.", "r²SCAN relaxation in a fixed cell (20 atoms, 169 k-points, spin-polarised, cell with vacuum, 4 steps): 2.5 min on 4 vCPUs (AMD EPYC).", "r²SCAN relaxation in a fixed cell, 4 runs (spin-polarised, cell with vacuum): from 74 s (40 atoms, 91 k-points, 5 steps) to 12 min (80 atoms, 26 k-points, 6 steps) on 16 vCPUs (AMD EPYC), summing to 24 min.", "r²SCAN single point, 4 runs (20 atoms, spin-polarised): from 1.9 min (1,083 k-points) to 6.3 min (874 k-points) on 4 vCPUs, summing to 15 min.", "r²SCAN single point (40 atoms, 190 k-points, spin-polarised, cell with vacuum): 8 s on one H100 GPU.", "r²SCAN single point, 4 runs (spin-polarised): from 2.7 min (40 atoms, 570 k-points) to 10 min (80 atoms, 38 k-points, cell with vacuum) on 16 vCPUs, summing to 21 min.", "Together these used 14 vCPU-hours and 8 s of an H100.", "These runs were for 5 cuts of its faces together."]}}